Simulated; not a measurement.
{"formula": "Rb2LiPbBr5", "space_group": "Cmc2_1", "property": "Bader charges", "method": {"name": "r²SCAN+rVV10, with Bader's analysis of the density", "program": "our DFT code", "known_error": "In our tests on over 100 crystals, our DFT code's and VASP's mean charges of an element differed by 0.01 e in the median, and by about 0.3 e at most, in perchlorates, where our DFT code's match a calculation with all the electrons."}, "notes": ["Sites are numbered by element in the order of the structure's list, and are given only where an element's atoms differ by 0.05 e or more.", "A Bader charge is not an oxidation state: in a salt it's usually smaller, and in an alloy it also counts how the atoms share the space.", "Our own script averages the atoms' charges, and gives any maximum of the density on a bond between two like atoms of a non-metal or metalloid to those atoms.", "The values leave out spin–orbit coupling.", "The remaining notes are on the crystal's structure and ground state.", "Without spin–orbit coupling, the gap in r²SCAN+rVV10 of a halide of Tl or Pb is typically about 10% too narrow.", "With spin–orbit coupling a gap in r²SCAN+rVV10 is usually too narrow, so it needn't be nearer the real one than the gap without."], "caution": "The crystal's structure or ground state is in some doubt; see the notes after the results.", "structure": {"cell": {"a": 4.516, "b": 19.106, "c": 13.858}, "sites": [["Rb", "4a", 0, 0.1072, 0], ["Rb", "4a", 0, 0.1274, 0.3585], ["Li", "4a", 0, 0.4539, 0.2578], ["Pb", "4a", 0, 0.1984, 0.662], ["Br", "4a", 0, 0.037, 0.6728], ["Br", "4a", 0, 0.2905, 0.0157], ["Br", "4a", 0, 0.3157, 0.3126], ["Br", "4a", 0, 0.3507, 0.6775], ["Br", "4a", 0, 0.4931, 0.9176]], "relaxed_in": "r²SCAN+rVV10", "starting_structure": "a calculated one from the Alexandria database"}, "values": {"mean_charges_e": {"Rb": 0.84, "Li": 0.9, "Pb": 1.19, "Br": -0.76}, "charges_of_unlike_sites_e": {"Br1": -0.8, "Br2": -0.68, "Br3": -0.72, "Br4": -0.72, "Br5": -0.84}, "mean_basin_volumes_Å3": {"Rb": 28.1, "Li": 4.0, "Pb": 25.6, "Br": 42.6}}, "ground_state": {"method": "r²SCAN+rVV10", "program": "our DFT code", "energy_above_hull_meV_per_atom": 8, "magnetic_order": "none"}, "notes_on_the_results": {"notes": ["The remaining notes are on the crystal's structure and ground state.", "The crystal's relaxation moved far from the starting structure."]}, "run_times": {"this_property": ["Our DFT code, r²SCAN+rVV10 single point with Bader charges (18 atoms, 80 k-points): 50 s on 16 vCPUs (Intel Xeon)."]}}